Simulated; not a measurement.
{"formula": "CsCaAsO4", "space_group": "P2_1/m", "property": "electric field gradients and quadrupole couplings", "method": {"name": "r²SCAN", "program": "dft", "known_error": "In our tests on 74 crystals, 83 quadrupole couplings of various elements lay typically 10% from the measured ones, and within 25% four times in five, though small ones can be far off."}, "notes": ["The gradients are for atoms at rest. Vzz is the tensor's principal value of largest size. A coupling is the size of eQVzz/h, for the isotope's tabulated quadrupole moment Q (Stone, IAEA, INDC(NDS)-0833, 2021). A site's number counts its element's sites in the structure's order.", "The remaining notes are on the crystal's structure and ground state.", "The gap in r²SCAN is typically 20 to 30% too narrow, by our tests."], "caution": "Some of these results are doubtful; see the notes after them.", "values": {"sites": {"Cs": {"Vzz_1e21_V_per_m2": -8.4, "asymmetry": 0.83, "isotope": "133Cs", "quadrupole_coupling_size_MHz": 0.697, "highest_NQR_line_MHz": 0.138}, "Ca": {"Vzz_1e21_V_per_m2": -1.64, "asymmetry": 0.64, "isotope": "43Ca", "quadrupole_coupling_size_MHz": 1.61, "highest_NQR_line_MHz": 0.331}, "As": {"Vzz_1e21_V_per_m2": 3.1, "asymmetry": 0.69, "Vzz_axis": "along b", "isotope": "75As", "quadrupole_coupling_size_MHz": 23.3, "highest_NQR_line_MHz": 12.6}, "O1": {"Vzz_1e21_V_per_m2": 12.4, "asymmetry": 0.07, "isotope": "17O", "quadrupole_coupling_size_MHz": 7.7, "highest_NQR_line_MHz": 2.31}, "O2": {"Vzz_1e21_V_per_m2": 11.6, "asymmetry": 0.03, "isotope": "17O", "quadrupole_coupling_size_MHz": 7.2, "highest_NQR_line_MHz": 2.16}, "O3": {"Vzz_1e21_V_per_m2": 11.7, "asymmetry": 0.07, "isotope": "17O", "quadrupole_coupling_size_MHz": 7.24, "highest_NQR_line_MHz": 2.17}}}, "structure": {"cell": {"a": 5.805, "b": 5.942, "c": 7.921, "beta": 107.54}, "sites": [["Cs", "2e", 0.2055, 0.25, 0.4351], ["Ca", "2e", 0.2891, 0.25, 0.9604], ["As", "2e", 0.7455, 0.25, 0.8491], ["O", "2e", 0.9148, 0.25, 0.709], ["O", "2e", 0.9405, 0.25, 0.056], ["O", "4f", 0.4467, 0.5271, 0.176]], "relaxed_in": "r²SCAN", "starting_structure": "a calculated one from the Alexandria database"}, "ground_state": {"method": "r²SCAN", "program": "dft", "energy_above_hull_meV_per_atom": 1, "magnetic_order": "none"}, "notes_on_the_results": {"notes": ["By Löwdin's projections, As's p orbital along the axis of Vzz holds 0.69 electrons, and the two across it 0.69 each on average. These counts move charge from anions to cations, so they compare only between sites with like neighbours, and to about 0.03 electron. In our tests an imbalance of under 0.2 electron followed the gradient poorly.", "Where the asymmetry is near 1, Vzz's sign and axis say little."]}, "run_times": {"this_property": ["r²SCAN single point with electric field gradients (14 atoms, 160 k-points): 17 s on 16 vCPUs (Intel Xeon).", "r²SCAN single point (14 atoms, 160 k-points): 11 s on 16 vCPUs (Intel Xeon).", "Together these used 7.5 vCPU-minutes."]}}